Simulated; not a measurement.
{"material": "W(110) on YF₃(111) (β-YF₃ structure)", "family": "metal films on oxides and halides", "design": {"metal": "W(110)", "substrate": "YF3(111)"}, "interface": "W(110) on YF₃(111) (β-YF₃ structure)", "metal_structure": "bcc", "model": "A clean film on a clean face, at 0 K. It is strained to a common cell with at least six of its atoms to a layer, and never to a smaller one or a multiple of that, even where the two lattices match, so it usually meets the face at many different sites. The work of adhesion is the work to part them, or twice the metal's surface energy if that is less. The contact angle follows from it by the Young–Dupré equation.", "method": "r²SCAN+rVV10 with PAW at 450 eV, in the DFT code. The learned potential PET-MAD searched for the face's reconstruction and the film's placing, and DFT relaxed the lowest that it found, with the ceramic's lower half held and the film's outer layers rigid. There is no dipole correction. Each material's crystal and surface energy, and an insulator's band edges, were calculated once beforehand, and aren't among this design's timed runs.", "check_against_measurements": {"summary": "The work of adhesion was compared with published wetting, mostly read at second hand (Harding 1970, Ogino 1973, Li 1992, Gladkikh 2015, and others). Nearly all is of liquid drops, whose works were divided by 0.78, the median ratio of the liquids' measured tensions to the calculated surface energies. On 46 pairs, changes were 0.73 J/m² off, against 0.84 for predicting none, but changes of substrate alone were no better than predicting none, and Fe, Co and Ni on silica came out about 1 J/m² too low. So the least change is supported only for a change of metal. A single contact angle, fitted to all pairs, does better, at 0.60. Pairs that reacted in the laboratory were left out, though some are allowed here, such as Ti on MgO. The angle was not scored, and the height and the barrier are unchecked. Three pairs that were found later, on Y₂O₃ and BaTiO₃, were missed by 0.4 to 0.6 J/m², and leave those figures nearly as they are. Only 16 of the listed crystals were compared, so the rest are unchecked, as are films of Sb, Bi and compounds.", "properties": {"work of adhesion": {"bar": "missed, with an error in a change of 0.73 J/m² where at most 0.45 was allowed, and 73% of signs right where 80% were needed", "least_change_taken_as_resolved": "0.8 J/m²"}}, "failed": {"a work of adhesion's change between two substrates": "an error in a change of 0.68 J/m², against a bar of 0.45 and 0.60 for predicting no change"}}, "known_limit": "The work to part is the strained film's, while the metal's surface energy is the unstrained one. The contact angle, the cap on the work of adhesion and any interface energy therefore mix the two, and may be biased where the strain changes the film's area by over 5%, as it does in this cell. The size of that bias wasn't calculated.", "work_of_adhesion_J_per_m2": 0.9, "work_to_part_J_per_m2": 0.9, "work_to_part_before_sides_relax_J_per_m2": 1.2, "work_to_part_by_PET_MAD_J_per_m2": 0.51, "given_back_as_sides_relax_J_per_m2": {"film": 0.07, "ceramic": 0.23}, "contact_angle_degrees": 140, "metal_surface_energy_J_per_m2": 3.91, "ceramic_surface_energy_mean_of_both_faces_J_per_m2": 0.97, "first_layer_above_highest_ceramic_atom_angstrom": 2.09, "first_layer_to_nearest_ceramic_atom": {"W–F": {"least_angstrom": 2.13, "mean_angstrom": 2.73, "film_atoms": 8, "film_atoms_near_the_least": 4, "near_means_within_angstrom": 0.35}, "W–Y": {"least_angstrom": 3.14, "mean_angstrom": 3.68, "film_atoms": 8, "film_atoms_near_the_least": 2, "near_means_within_angstrom": 0.35}}, "in_the_top_angstrom_of_a_cell_of_the_bare_face": "4 F", "area_angstrom2": 59.5, "film_principal_strains": [0.0589, -0.0057], "angle_as_laid_between_film_shortest_in_plane_bond_and_face_shortest_repeat_degrees": 20.5, "k_mesh": [4, 3, 1], "electron_barrier_with_HSE06_edges_eV": 3.7, "ceramic_HSE06_gap_on_its_mesh_eV": 10.32, "barrier_range_over_the_middle_atoms_eV": 0.89, "barrier_definition": "The bulk's HSE06 conduction edge, lined up on the electrostatic potential at the slab's middle atoms, less the slab's r²SCAN+rVV10 Fermi level. The range is the span of those atoms' line-ups. That span is between single sites of a thin, relaxed slab, and isn't the mean's error. In 173 test designs the innermost atoms alone moved the mean by at most about 0.25 eV.", "bulk_HSE06_and_r2SCAN_edges_seconds_on_16_CPUs": 31, "crystals": ["YF₃ is indexed in Pnma, with a = 6.364 Å, b = 6.838 Å, c = 4.347 Å, as DFT relaxed it. It started from the Crystallography Open Database's entry 4124705, which PET-MAD relaxed first."], "structure_relaxed_by_PET_MAD": {"cell_angstrom": [[7.707, 0.0, 0.0], [2.452, 7.723, 0.0], [0.0, 0.0, 28.873]], "elements": ["F", "F", "F", "F", "Y", "F", "F", "Y", "Y", "F", "F", "Y", "F", "F", "F", "F", "F", "F", "F", "F", "Y", "F", "F", "Y", "Y", "F", "F", "Y", "F", "F", "F", "F", "F", "F", "F", "F", "Y", "F", "F", "Y", "Y", "F", "F", "Y", "F", "F", "F", "F", "W", "W", "W", "W", "W", "W", "W", "W", "W", "W", "W", "W", "W", "W", "W", "W", "W", "W", "W", "W", "W", "W", "W", "W", "W", "W", "W", "W", "W", "W", "W", "W"], "positions_angstrom": [[6.72, 6.795, 5.5], [1.054, 1.328, 5.818], [6.737, 3.662, 6.091], [4.523, 5.338, 6.112], [4.762, 7.451, 6.529], [2.615, 3.462, 6.693], [4.141, 1.261, 6.56], [8.161, 7.324, 7.004], [4.776, 3.373, 7.166], [6.476, 1.601, 7.388], [2.681, 6.955, 7.369], [8.327, 2.959, 7.475], [8.568, 5.274, 7.773], [6.22, 6.739, 8.098], [2.011, 1.221, 8.188], [6.459, 3.982, 8.595], [4.11, 4.926, 8.676], [8.524, 7.484, 9.17], [4.42, 2.166, 9.217], [1.962, 3.548, 9.325], [2.243, 5.787, 9.659], [7.787, 1.859, 9.786], [4.093, 7.111, 9.885], [5.788, 5.578, 10.058], [2.27, 1.589, 10.366], [6.418, 7.759, 10.63], [8.006, 5.249, 10.721], [5.832, 1.38, 10.79], [6.096, 3.587, 11.169], [3.674, 4.949, 11.294], [9.652, 7.322, 11.354], [3.951, 2.215, 11.9], [1.65, 3.214, 11.957], [6.138, 5.882, 12.3], [1.805, 0.482, 12.303], [7.209, 1.899, 12.707], [7.489, 4.143, 12.911], [5.388, 0.23, 13.006], [9.3, 5.463, 13.274], [3.378, 3.909, 13.353], [9.983, 7.557, 13.547], [3.994, 6.056, 13.769], [5.536, 3.786, 13.827], [5.822, 7.555, 13.785], [3.72, 1.972, 14.51], [1.361, 3.279, 14.522], [7.003, 5.919, 14.702], [1.465, 0.691, 14.713], [9.016, 8.743, 16.85], [11.55, 10.811, 16.709], [11.622, 13.61, 16.844], [14.223, 9.66, 16.676], [14.148, 12.666, 16.849], [11.724, 7.752, 16.745], [8.981, 11.581, 16.862], [16.658, 14.519, 16.793], [7.776, 7.803, 18.936], [10.348, 9.718, 18.92], [10.287, 12.608, 18.942], [12.914, 8.774, 18.897], [12.875, 11.636, 18.905], [12.829, 14.558, 18.935], [15.449, 10.685, 18.932], [15.409, 13.592, 18.957], [9.056, 8.758, 21.138], [11.595, 10.689, 21.138], [11.551, 13.585, 21.138], [14.179, 9.723, 21.138], [14.135, 12.62, 21.138], [11.639, 7.792, 21.138], [9.011, 11.654, 21.138], [16.675, 14.55, 21.138], [7.786, 7.792, 23.373], [10.325, 9.723, 23.373], [10.281, 12.619, 23.373], [12.909, 8.758, 23.373], [12.865, 11.654, 23.373], [12.821, 14.55, 23.373], [15.449, 10.689, 23.373], [15.405, 13.585, 23.373]]}, "structure_relaxed_by_DFT": {"cell_angstrom": [[7.707, 0.0, 0.0], [2.452, 7.723, 0.0], [0.0, 0.0, 28.873]], "elements": ["F", "F", "F", "F", "Y", "F", "F", "Y", "Y", "F", "F", "Y", "F", "F", "F", "F", "F", "F", "F", "F", "Y", "F", "F", "Y", "Y", "F", "F", "Y", "F", "F", "F", "F", "F", "F", "F", "F", "Y", "F", "F", "Y", "Y", "F", "F", "Y", "F", "F", "F", "F", "W", "W", "W", "W", "W", "W", "W", "W", "W", "W", "W", "W", "W", "W", "W", "W", "W", "W", "W", "W", "W", "W", "W", "W", "W", "W", "W", "W", "W", "W", "W", "W"], "positions_angstrom": [[6.72, 6.795, 5.5], [1.054, 1.328, 5.818], [6.737, 3.662, 6.091], [4.523, 5.338, 6.112], [4.762, 7.451, 6.529], [2.615, 3.462, 6.693], [4.141, 1.261, 6.56], [8.161, 7.324, 7.004], [4.776, 3.373, 7.166], [6.476, 1.601, 7.388], [2.681, 6.955, 7.369], [8.327, 2.959, 7.475], [8.568, 5.274, 7.773], [6.22, 6.739, 8.098], [2.011, 1.221, 8.188], [6.459, 3.982, 8.595], [4.11, 4.926, 8.676], [8.524, 7.484, 9.17], [4.42, 2.166, 9.217], [1.962, 3.548, 9.325], [2.243, 5.787, 9.659], [7.787, 1.859, 9.786], [4.093, 7.111, 9.885], [5.788, 5.578, 10.058], [2.274, 1.584, 10.38], [6.419, 7.758, 10.589], [8.003, 5.263, 10.669], [5.829, 1.367, 10.814], [6.114, 3.579, 11.128], [3.671, 4.933, 11.247], [9.667, 7.317, 11.338], [3.954, 2.228, 11.851], [1.636, 3.206, 11.919], [6.124, 5.875, 12.252], [1.83, 0.484, 12.293], [7.209, 1.878, 12.674], [7.479, 4.14, 12.903], [5.366, 0.226, 12.947], [9.298, 5.458, 13.203], [3.358, 3.88, 13.331], [9.969, 7.545, 13.542], [3.976, 6.033, 13.716], [5.509, 3.748, 13.734], [5.819, 7.507, 13.803], [3.704, 1.947, 14.46], [1.339, 3.266, 14.468], [7.039, 5.819, 14.591], [1.462, 0.661, 14.685], [9.015, 8.748, 16.824], [11.548, 10.793, 16.691], [11.572, 13.635, 16.818], [14.182, 9.725, 16.681], [14.138, 12.662, 16.825], [11.662, 7.782, 16.732], [8.963, 11.628, 16.827], [16.655, 14.526, 16.785], [7.764, 7.815, 18.897], [10.321, 9.738, 18.884], [10.276, 12.612, 18.906], [12.9, 8.778, 18.856], [12.856, 11.658, 18.878], [12.806, 14.563, 18.906], [15.43, 10.698, 18.898], [15.391, 13.608, 18.911], [9.043, 8.771, 21.095], [11.583, 10.702, 21.095], [11.539, 13.598, 21.095], [14.166, 9.736, 21.095], [14.122, 12.632, 21.095], [11.627, 7.805, 21.095], [8.999, 11.667, 21.095], [16.662, 14.563, 21.095], [7.773, 7.805, 23.33], [10.313, 9.736, 23.33], [10.269, 12.632, 23.33], [12.896, 8.771, 23.33], [12.852, 11.667, 23.33], [12.808, 14.563, 23.33], [15.436, 10.702, 23.33], [15.392, 13.598, 23.33]]}, "run_times": ["search of a film's placings with PET-MAD (80 atoms): 97 s on 16 vCPUs (AMD EPYC).", "r²SCAN+rVV10 relaxation of a slab, 5 runs (32 to 80 atoms): 29 to 178 s each on 16 vCPUs (AMD EPYC).", "r²SCAN+rVV10 levels of a slab (80 atoms): 36 s on 16 vCPUs (AMD EPYC)."]}